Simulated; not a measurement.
{"material": "amorphous Si₂₁Sb₁₃Te₆₆", "nominal_atomic_percent": {"Sb": 13.0, "Si": 21.0, "Te": 66.0}, "how_its_cells_were_made": "A learned potential (a NEP) cooled 6 melts of about 100 atoms (starting temperature 1200 K) at 0.7 K/ps, under 0.3 GPa, and another, PET-MAD, annealed them. VASP, in r²SCAN+rVV10 without spin, then relaxed each glass's atoms and volume at 0 K. The melts were cooled under a load, which was chosen to bring six trial glasses near their measured densities. So fast a quench leaves more disorder than a real glass has, and the composition may really crystallise or unmix.", "cell": "Number 3 of 6. One cell's values scatter about the glass's.", "atoms_in_the_cell": {"Sb": 12, "Si": 21, "Te": 65}, "structure": {"method": "A learned potential's quench, last relaxed in r²SCAN+rVV10 by our DFT code.", "cubic_cell_side_angstrom": 15.17, "positions_angstrom": {"Sb": [[0.88, 3.3, 0.98], [12.25, 11.69, 14.98], [7.6, 7.81, 0.76], [15.12, 5.9, 11.32], [8.87, 4.08, 5.94], [15.09, 9.9, 12.47], [13.81, 4.54, 4.06], [14.52, 13.73, 12.65], [6.18, 12.39, 7.0], [9.44, 7.32, 11.38], [11.1, 6.77, 2.64], [4.69, 2.75, 2.69]], "Si": [[3.74, 8.73, 3.43], [0.07, 12.22, 5.19], [2.79, 10.67, 6.94], [8.85, 13.23, 0.09], [14.57, 1.05, 11.84], [3.81, 8.81, 8.02], [9.0, 1.25, 14.11], [9.29, 14.82, 7.21], [12.81, 13.89, 6.21], [12.32, 6.54, 6.81], [5.7, 7.43, 10.99], [6.33, 3.49, 12.33], [2.75, 13.26, 11.26], [6.92, 0.83, 0.0], [9.84, 12.61, 7.7], [1.51, 2.01, 4.14], [3.39, 10.68, 4.66], [3.49, 6.82, 0.64], [2.17, 2.08, 10.65], [12.64, 7.36, 8.99], [12.69, 2.06, 14.82]], "Te": [[7.33, 9.14, 11.93], [9.08, 10.98, 5.95], [10.44, 2.08, 0.82], [6.49, 6.38, 8.85], [6.36, 13.55, 14.97], [4.1, 8.83, 14.42], [5.56, 11.86, 4.23], [12.44, 5.33, 10.47], [11.15, 0.6, 5.76], [12.85, 7.91, 4.78], [1.36, 2.06, 13.04], [8.82, 3.08, 12.36], [3.37, 13.03, 7.54], [12.26, 12.68, 8.36], [3.35, 8.36, 10.53], [12.36, 2.17, 12.3], [12.29, 10.52, 12.36], [4.79, 11.74, 11.14], [11.03, 7.88, 13.65], [8.84, 11.93, 9.94], [9.28, 0.78, 9.46], [8.66, 7.95, 3.41], [14.94, 7.4, 13.67], [5.69, 5.89, 1.65], [13.66, 4.41, 6.87], [5.71, 5.85, 12.99], [6.72, 13.7, 10.33], [0.18, 10.9, 15.17], [0.31, 10.24, 6.74], [1.67, 11.96, 3.3], [0.12, 14.38, 6.54], [2.49, 4.96, 14.46], [10.73, 8.99, 9.44], [4.77, 6.75, 4.66], [13.5, 4.39, 0.39], [15.01, 8.11, 9.52], [9.43, 11.19, 3.0], [13.24, 9.6, 1.38], [0.62, 12.61, 10.13], [3.83, 0.22, 10.32], [9.97, 14.28, 13.23], [9.54, 5.86, 15.09], [14.21, 1.7, 3.82], [15.13, 1.8, 9.47], [1.99, 13.45, 13.68], [6.31, 8.99, 7.82], [2.9, 0.57, 2.58], [5.17, 9.99, 1.66], [5.08, 2.21, 14.14], [4.86, 3.12, 5.55], [12.93, 12.31, 4.24], [3.34, 4.16, 9.82], [9.9, 13.94, 2.28], [2.82, 6.93, 6.66], [5.87, 3.08, 9.86], [9.4, 10.8, 15.0], [10.8, 4.12, 3.76], [7.02, 14.96, 6.13], [2.62, 1.72, 6.4], [1.75, 7.79, 2.23], [7.16, 1.38, 2.47], [9.73, 3.42, 8.52], [9.75, 6.46, 7.15], [14.2, 0.18, 0.18], [1.74, 4.49, 3.49]]}}, "density": {"method": "The volume that VASP's r²SCAN+rVV10 gave after the learned potential's quench.", "known_error": "It was about 4% under the measured density in 32 chalcogenide glasses and films.", "g_per_cm3": 4.92}, "thermal_conductivity": {"method": "Calculated by the harmonic theory of Allen and Feldman, in r²SCAN+rVV10 without spin, by our plane-wave PAW DFT code. That relaxed the cell's atoms again at its volume, to 0.003 eV/Å, and found its force constants by perturbation theory, at 300 eV and Γ. They were interpolated to 4×4×4 wavevectors, with the long-ranged forces of the Born charges. A mode's diffusivity sums its couplings to the others by the heat flux, and we gave that sum's delta function a Gaussian's standard deviation of 0.31 meV, which is four spacings of the lower half of the modes. The modes have Bose–Einstein statistics, and the structure is frozen at every temperature. Anharmonicity, the long free paths of sound waves, any electrons' heat and a film's interfaces are left out.", "known_error": "It usually reads low, and it failed its check on changes. For about 35 chalcogenide glasses and films at room temperature, it gave a median of about 0.75 of the measured value, and 0.6 to 1.15 for eight in ten. Most bulk selenides read about 0.7, as did Ge₂Sb₂Te₅, the best-measured film, while one laboratory's films and two Te-rich glasses mostly read high. It followed the changes among bulk Ge–Ga–Se glasses, but among like tellurides it did worse than assuming none. Other temperatures are unchecked, and many such glasses soften or crystallise below 600 K.", "at_300_k_w_per_m_k": 0.118, "along_x_y_and_z_at_300_k_w_per_m_k": [0.131, 0.113, 0.11], "by_temperature_w_per_m_k": {"100 K": 0.109, "150 K": 0.114, "200 K": 0.116, "250 K": 0.117, "300 K": 0.118, "400 K": 0.119, "500 K": 0.119, "600 K": 0.119}}, "dielectric_response": {"method": "Perturbation theory in r²SCAN+rVV10 by our DFT code, on one shifted k-point, with the ions' part from the harmonic modes at Γ. One soft mode can dominate that part in a cell.", "known_error": "These weren't checked against measurements, and defect levels in a quenched cell's gap can inflate them. In 99 chalcogenide cells the electronic constant was a median 6% above that of a method in VASP, and the static one 9%. In this cell, the program warned that the k-points may be too few for this response.", "electronic_dielectric_constant": 11.4, "static_dielectric_constant": 19.2, "mean_born_charges_e": {"Sb": 2.45, "Si": 1.79, "Te": -1.03}}, "run_times": ["r²SCAN+rVV10 relaxation, perturbation theory with a field and Allen–Feldman sums in our DFT code (98 atoms): 1,092 s on 16 vCPUs (AMD EPYC)."]}